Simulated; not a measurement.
{"material": "amorphous Zr₆₅La₃₅ oxide", "family": "amorphous high-κ oxides", "design": {"base": "Zr", "second": "La", "second_percent": 35, "third": null, "third_percent": 0, "fourth": null, "fourth_percent": 0, "nitrogen": 0}, "nominal_atomic_percent": {"La": 12.39, "O": 64.6, "Zr": 23.01}, "method": "One cell of this glass, which learned potentials quenched from the melt and DFT then relaxed. One cell's values scatter about the glass's. Springs kept the hot anions from pairing. So fast a quench leaves more disorder than a real glass has, and the composition may really crystallise or unmix. VASP then calculated the cells in r²SCAN+rVV10 at one k-point, without spin. A cell counts as relaxed if no force is over 0.15 eV/Å. A learned potential proposes how the ions follow a strain or a field, and directions in which it slides are pinned. That can leave one cell's modulus a fifth too high. The moduli are Voigt's averages, an upper bound. Neighbours are counted within 1.32 times the cation's usual distance to its three nearest anions, and their means are over the cations. The mean bond length averages each kind of bond's median. The formation energy is from the elements' crystals and molecules, whose runs had their own cutoff and k-meshes, with no correction. The electrons' responses are plain r²SCAN's. The spectrum is of independent electrons on a finer mesh, with the empty bands raised by HSE06's shift. Tauc's line is fitted where α is 30,000 to 200,000 per cm, and no gap is given where it ends well below the cells' lowest transitions. The index is at 633 nm, from ε∞ in a finite field, with that spectrum's dispersion.", "check_against_measurements": {"summary": "Against measurements on dense films and bulk glasses of oxides and oxynitrides, this method's mean error, and its root-mean-square error in a change, were: density 1% low and 5% (45 cases); Young's modulus 18% low and 21% (29 cases); index 1% high and 3% (34 cases); dielectric constant κ 3% low and 37% (76 cases); Tauc gap 13% low and 23% (31 cases, and 1 with no value). Over amorphous materials of all sorts, they were 1% high and 2% for 50 bond lengths, and 1% high and 13% for 53 coordination numbers. No formation energy or thermal conductivity was compared.", "properties": {"density": {"bar": "met", "least_change_taken_as_resolved": "12%"}, "Young's modulus": {"bar": "missed, with an error in a change of 21% (23% among films), against a bar of 11% and 64% for predicting no change", "least_change_taken_as_resolved": "26%"}, "refractive index": {"bar": "missed, with an error in a change of 4.1% among films, against a bar of 3.5% and 19% for predicting no change", "least_change_taken_as_resolved": "7%"}, "dielectric constant κ": {"bar": "missed, with an error in a change of 37% (45% among films), against a bar of 15% and 90% for predicting no change", "least_change_taken_as_resolved": "57%"}, "Tauc gap": {"bar": "missed, with an error in a change of 23%, against a bar of 9% and 39% for predicting no change", "least_change_taken_as_resolved": "26%"}, "mean bond length": {"bar": "missed, with an error in a change of 2.7% among films, against a bar of 2% and 22% for predicting no change", "least_change_taken_as_resolved": "4%"}, "mean coordination number": {"bar": "missed, with an error in a change of 13% (15% among films), against a bar of 10% and 69% for predicting no change", "least_change_taken_as_resolved": "17%"}}}, "known_limit": "In the comparison with measurements, five of nine films with much La or Zr had a calculated κ of 1.6 to 1.8 times the measured one, though two of LaLuO₃ had a third too little. So a rise in κ that comes from adding either may not be real.", "atoms_in_the_cell": {"La": 12, "O": 64, "Zr": 23}, "density_g_per_cm3": 5.953, "youngs_modulus_gpa": 116.89, "mean_coordination": 6.8, "mean_bond_length_angstrom": 2.282, "formation_energy_ev_per_atom": -3.725, "static_dielectric_constant": 25.356, "refractive_index": 2.169, "tauc_gap_ev": 5.113, "bulk_modulus_gpa": 97.421, "shear_modulus_gpa": 44.957, "electronic_dielectric_constant": 4.55, "hse06_gap_between_levels_at_gamma_ev": 5.01, "failures": [], "structure_from_the_learned_potential": {"cubic_cell_side_angstrom": 11.034, "positions_angstrom": {"La": [[6.505, 3.464, 8.425], [2.342, 3.303, 3.158], [9.801, 9.086, 5.873], [5.262, 5.559, 2.053], [10.005, 8.74, 9.921], [3.319, 2.07, 10.552], [4.306, 5.99, 9.368], [0.738, 10.23, 2.199], [1.624, 3.242, 7.392], [1.108, 5.637, 0.434], [3.049, 9.175, 0.079], [4.743, 0.283, 2.554]], "O": [[0.282, 3.458, 0.771], [8.755, 8.523, 8.015], [0.695, 10.708, 4.767], [1.317, 7.183, 5.196], [10.713, 2.249, 6.234], [1.167, 1.824, 9.571], [3.214, 9.053, 6.502], [7.066, 1.203, 7.638], [8.109, 5.486, 8.805], [2.611, 9.377, 3.602], [3.147, 10.945, 9.203], [5.281, 9.968, 10.189], [6.244, 7.579, 9.329], [4.354, 6.985, 4.072], [10.216, 3.523, 8.723], [9.809, 8.814, 1.314], [5.993, 7.466, 6.025], [4.611, 7.094, 0.334], [8.804, 2.233, 3.544], [8.849, 0.395, 5.979], [4.233, 3.014, 7.704], [10.111, 0.612, 0.74], [0.334, 2.148, 3.158], [3.368, 1.265, 4.276], [0.497, 4.854, 3.358], [8.05, 3.381, 6.536], [2.881, 3.62, 5.353], [3.206, 5.996, 7.099], [2.757, 4.459, 10.303], [10.044, 6.226, 10.212], [7.481, 6.886, 0.676], [4.543, 0.355, 6.636], [2.907, 5.53, 2.381], [4.607, 2.714, 1.53], [2.776, 0.304, 1.204], [7.897, 9.887, 10.689], [9.959, 7.549, 4.021], [4.951, 9.079, 1.87], [9.601, 5.648, 1.629], [1.946, 0.827, 6.89], [9.049, 4.701, 4.153], [9.632, 10.611, 3.335], [6.823, 3.837, 2.568], [5.209, 10.142, 4.545], [1.561, 7.847, 1.653], [5.818, 5.513, 7.564], [6.353, 4.45, 10.751], [0.826, 6.615, 8.676], [9.284, 6.5, 6.527], [6.257, 1.671, 4.908], [0.939, 9.804, 10.354], [6.938, 0.8, 1.515], [5.694, 1.728, 10.132], [5.506, 4.148, 5.077], [7.574, 9.271, 5.134], [8.746, 3.363, 0.678], [8.305, 1.852, 9.68], [3.265, 8.134, 8.89], [10.175, 0.457, 8.684], [6.997, 6.682, 3.325], [0.344, 4.965, 6.592], [7.383, 9.022, 2.302], [0.586, 9.209, 7.537], [6.354, 9.88, 7.793]], "Zr": [[1.881, 7.568, 7.268], [6.657, 10.927, 5.958], [6.888, 0.197, 9.472], [6.227, 8.504, 0.314], [9.155, 1.843, 7.497], [7.261, 7.209, 7.709], [2.397, 7.343, 3.439], [10.299, 1.165, 4.575], [7.443, 3.431, 4.558], [8.766, 7.352, 2.425], [10.13, 5.532, 8.163], [1.143, 10.97, 8.57], [8.371, 5.298, 10.915], [2.696, 10.648, 5.324], [9.959, 3.673, 2.474], [4.748, 5.852, 5.872], [8.57, 10.609, 1.651], [10.57, 5.783, 4.941], [6.61, 2.696, 0.881], [4.347, 9.784, 8.082], [6.076, 8.384, 4.022], [4.43, 2.335, 5.812], [10.299, 2.131, 10.463]]}}, "structure_relaxed_by_dft": {"cubic_cell_side_angstrom": 11.013, "positions_angstrom": {"La": [[6.507, 3.46, 8.4], [2.347, 3.288, 3.134], [9.821, 9.064, 5.825], [5.229, 5.535, 2.045], [10.011, 8.763, 9.899], [3.324, 2.072, 10.523], [4.311, 5.958, 9.35], [0.728, 10.25, 2.155], [1.667, 3.324, 7.434], [1.094, 5.632, 0.383], [3.056, 9.154, 0.066], [4.721, 0.277, 2.555]], "O": [[0.297, 3.453, 0.762], [8.775, 8.484, 7.992], [0.679, 10.658, 4.811], [1.306, 7.188, 5.184], [10.707, 2.285, 6.217], [1.191, 1.84, 9.525], [3.19, 9.007, 6.492], [7.051, 1.192, 7.611], [8.069, 5.474, 8.797], [2.601, 9.373, 3.578], [3.168, 10.905, 9.159], [5.279, 9.945, 10.147], [6.245, 7.577, 9.314], [4.312, 6.946, 4.058], [10.231, 3.565, 8.727], [9.777, 8.805, 1.316], [5.88, 7.465, 6.025], [4.593, 7.082, 0.333], [8.803, 2.217, 3.54], [8.849, 0.379, 5.971], [4.225, 2.988, 7.711], [10.069, 0.621, 0.738], [0.358, 2.092, 3.114], [3.356, 1.265, 4.283], [0.49, 4.811, 3.376], [8.048, 3.382, 6.535], [2.926, 3.668, 5.345], [3.16, 5.922, 7.131], [2.751, 4.427, 10.22], [9.97, 6.287, 10.201], [7.437, 6.853, 0.699], [4.554, 0.313, 6.628], [2.869, 5.512, 2.344], [4.583, 2.751, 1.546], [2.777, 0.34, 1.204], [7.881, 9.888, 10.674], [9.958, 7.508, 3.991], [4.922, 9.075, 1.834], [9.58, 5.62, 1.615], [1.975, 0.87, 6.864], [9.025, 4.684, 4.142], [9.62, 10.578, 3.35], [6.832, 3.845, 2.556], [5.212, 10.12, 4.532], [1.549, 7.832, 1.612], [5.803, 5.508, 7.519], [6.321, 4.442, 10.728], [0.849, 6.611, 8.772], [9.228, 6.468, 6.504], [6.251, 1.66, 4.898], [0.951, 9.849, 10.348], [6.905, 0.803, 1.543], [5.701, 1.72, 10.132], [5.504, 4.12, 5.07], [7.561, 9.195, 5.161], [8.722, 3.335, 0.669], [8.297, 1.892, 9.605], [3.264, 8.09, 8.87], [10.18, 0.486, 8.689], [6.974, 6.655, 3.334], [0.389, 5.063, 6.634], [7.355, 9.005, 2.307], [0.588, 9.188, 7.553], [6.386, 9.815, 7.765]], "Zr": [[1.854, 7.514, 7.278], [6.661, 10.891, 5.945], [6.873, 0.188, 9.438], [6.221, 8.488, 0.309], [9.145, 1.842, 7.468], [7.229, 7.234, 7.656], [2.37, 7.34, 3.407], [10.306, 1.166, 4.572], [7.43, 3.43, 4.545], [8.744, 7.335, 2.411], [10.089, 5.557, 8.18], [1.169, 10.973, 8.541], [8.334, 5.284, 10.894], [2.685, 10.61, 5.326], [9.951, 3.654, 2.465], [4.675, 5.791, 5.86], [8.539, 10.594, 1.676], [10.543, 5.764, 4.946], [6.588, 2.694, 0.892], [4.364, 9.721, 8.057], [6.047, 8.334, 4.055], [4.421, 2.307, 5.807], [10.278, 2.131, 10.426]]}}, "run_times": ["melt and quench on the learned potential PET-MAD-S 1.6 (with VASP's single points, to correct its pressure), 6 runs (96 to 99 atoms): 5,118 to 7,387 s each on 4 vCPUs (AMD EPYC).", "r²SCAN+rVV10 relaxation in VASP, 6 runs (96 to 99 atoms): 428 to 1,332 s each on 16 vCPUs (AMD EPYC).", "r²SCAN response to a field in VASP, 4 runs (96 to 99 atoms): 2,506 to 4,077 s each on 16 vCPUs (AMD EPYC).", "r²SCAN+rVV10 force constants in VASP, 4 runs (96 to 99 atoms): 618 to 1,264 s each on 16 vCPUs (AMD EPYC).", "r²SCAN+rVV10 elastic constants in VASP, 6 runs (96 to 99 atoms): 937 to 2,206 s each on 16 vCPUs (AMD EPYC, Intel Xeon).", "HSE06 levels in VASP, 4 runs (96 to 99 atoms): 256 to 581 s each on 16 vCPUs (AMD EPYC, Intel Xeon).", "r²SCAN optical spectrum in VASP, 4 runs (96 to 99 atoms): 1,181 to 2,890 s each on 16 vCPUs (AMD EPYC)."]}